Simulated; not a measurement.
{"material": "amorphous SiO₂/largely crystalline HfO₂ with an oxide layer of 75% Sr and 25% Lu", "family": "dipole layers between amorphous silica and largely crystalline hafnia", "design": {"dopant": "Sr", "codopant": "Lu", "share": 25}, "added_cations_1e14_per_cm2": {"Lu": 1.81, "Sr": 5.44}, "method": "Learned potentials made this structure. NEP89 quenched the two films, and PET-MAD relaxed them, and then, with every mass set to 25 u, melted the middle of the stack at 5000 K, held it at 3200 K for 4.5 ps, cooled it to 1400 K in 9 ps and then to 100 K, and relaxed it. r²SCAN at 500 eV (PAW, Γ point, dipole correction) then relaxed it for up to 12 steps, towards 0.12 eV/Å. Atoms tagged 0 stayed where the potentials put them, and those tagged 2 moved as one body. The undoped stacks' and crystalline oxides' values were calculated beforehand in the DFT code, with the same PAW files. A threshold shift is the vacuum step of a blank, which is the same stack with a layer of HfO₂, less this stack's.", "check_against_measurements": "This method missed its check: for six elements, differences between mean shifts were 0.32 V off, where 0.25 was allowed and predicting no change gives 0.44. That supports a large change's direction, and not its size. The other quantities are unchecked. No measured shift was compared for Lu. Measured with Sr alone, in other stacks: the most negative of five caps of unknown dose (Kirsch et al., Applied Physics Letters, 2008), whose shifts were 0.25 to 0.6 V in size (Sivasubramani et al., VLSI Symposium 2007).", "limits": "There is no silicon channel, gate metal or fixed charge, and the layer was put at the interface by hand. The potentials have no explicit long-range electrostatics. PET-MAD's energies favour large dipoles more than r²SCAN's do, so it probably exaggerates differences between layers. The slab's free faces can set its gap. The melt's height is fixed by an assumed volume for each oxide, which the added thickness mostly repeats.", "note": "This is one small glass. Its step scatters from glass to glass by 0.6 to 1.2 V, depending on the layer, so only the mean of many is a prediction. A state's shares are as the DFT code divides it among the atoms, and another division would give other shares.", "zero_of_the_shifts": "The blank only adds HfO₂ to HfO₂, which should shift nothing, yet its vacuum step lies 0.26 ± 0.05 V from that of the stack with no layer, for an unknown cause. So the zero of these shifts is unsure by about that much, and those from the blank were mostly more negative than the measured ones.", "threshold_shift_of_all_cells_V": {"mean": -1.041, "standard_error": 0.085, "cells": 128, "mean_from_the_stack_with_no_layer": -0.776}, "r2SCAN": {"vacuum_step_hafnia_less_silica_eV": -0.493, "slab_gap_eV": 4.03, "highest_filled_state_shares": {"O": 0.93, "Si": 0.0, "Hf": 0.04, "Sr": 0.02, "Lu": 0.01}, "lowest_empty_state_shares": {"O": 0.61, "Si": 0.14, "Hf": 0.11, "Sr": 0.13, "Lu": 0.01}, "threshold_shift_V": -0.609, "largest_force_left_eV_per_angstrom": 0.073, "dopants": {"Lu": {"effective_coordination_number": 6.27, "oxygen_bond_angstrom": 2.253, "share_of_its_oxygens_on_Si": 0.31, "share_of_its_oxygens_on_Hf": 0.69}, "Sr": {"effective_coordination_number": 5.24, "oxygen_bond_angstrom": 2.523, "share_of_its_oxygens_on_Si": 0.48, "share_of_its_oxygens_on_Hf": 0.52}}, "Si_O_Si_bridges": 44, "oxygens_on_one_Si": 8, "O_O_bonds": 0}, "structure_from_the_learned_potentials": {"cell_angstrom": [10.5, 10.5, 29.0], "elements": "O Si O Si O O Si Si O Si O Si O O O O Si O O O O Si Si O O O Si O O O O O Si O O O O Si O O O O Si O O Si Si Si O O O Si O O Si O O O O O O Si Si O O O O O Si Si Si Si O O O O O Hf O Hf O Hf O O O O Hf O O O Hf O O O Hf Hf O O O O O Hf O O O Hf O O O O O Hf Hf Hf Hf Hf Hf O O Hf O O O O Hf Hf O Hf O O Hf O Hf O O O O Hf Hf Hf O O O O O Sr Sr Sr Lu Sr O O Lu O Sr Sr O O O O O", "tags": "11000111100000111010100001100110101010001001010000001100100111111111110012121112111122121221121111122122122212211212212221221212222211112212121111111111111111111", "positions_angstrom": [[3.059, 1.886, 12.001], [4.34, 1.044, 11.392], [5.775, 4.204, 5.596], [0.482, 7.724, 6.239], [7.397, 4.171, 7.606], [2.771, 3.75, 10.051], [7.318, 8.247, 11.606], [2.167, 7.732, 12.42], [4.971, 6.764, 13.538], [7.151, 4.893, 6.159], [1.87, 5.605, 8.474], [2.647, 4.184, 8.485], [4.549, 8.046, 6.497], [10.038, 4.964, 7.47], [7.276, 2.556, 9.669], [6.461, 4.889, 10.351], [6.49, 6.417, 9.765], [0.224, 9.252, 5.695], [7.78, 7.377, 9.329], [6.677, 8.81, 7.61], [3.899, 10.462, 10.234], [1.114, 0.074, 6.147], [10.056, 5.0, 5.839], [2.691, 8.866, 8.4], [0.391, 0.531, 7.515], [0.523, 7.439, 12.293], [2.988, 3.49, 11.646], [0.072, 7.45, 7.815], [1.223, 1.496, 5.366], [10.3, 6.009, 10.053], [0.02, 2.162, 11.927], [8.544, 4.627, 5.335], [2.62, 9.474, 9.957], [0.797, 4.043, 5.359], [1.715, 3.957, 12.519], [3.434, 2.932, 5.65], [7.278, 9.532, 10.506], [5.918, 7.465, 7.128], [4.088, 4.281, 7.749], [10.306, 6.548, 5.357], [2.671, 8.142, 10.92], [8.363, 1.619, 7.7], [0.286, 5.98, 8.495], [7.091, 3.139, 12.262], [2.669, 10.062, 6.201], [6.431, 3.273, 10.83], [9.507, 0.617, 8.323], [7.537, 9.067, 8.955], [5.611, 6.534, 8.42], [2.092, 7.518, 6.187], [8.942, 9.605, 8.428], [4.738, 3.371, 6.553], [5.079, 2.357, 10.71], [9.732, 1.124, 9.826], [7.131, 2.637, 8.09], [1.788, 3.089, 7.612], [8.562, 7.127, 11.832], [5.706, 2.26, 7.323], [6.842, 6.506, 6.191], [7.056, 8.846, 13.059], [2.02, 5.467, 20.008], [0.045, 0.666, 11.157], [3.924, 5.534, 13.508], [6.076, 7.271, 11.114], [4.199, 4.419, 12.289], [2.541, 6.293, 13.06], [9.814, 10.212, 12.199], [1.355, 10.389, 10.468], [0.215, 3.489, 12.856], [10.005, 6.35, 11.615], [1.808, 2.898, 5.975], [3.081, 8.616, 6.835], [9.841, 4.901, 12.426], [1.976, 9.097, 23.661], [10.283, 0.698, 17.6], [5.476, 9.094, 23.657], [5.486, 5.957, 19.955], [0.251, 7.032, 19.532], [8.971, 8.021, 19.694], [3.727, 2.697, 23.223], [5.611, 2.738, 19.103], [3.833, 1.752, 19.386], [6.79, 8.205, 18.197], [3.336, 2.896, 17.593], [3.729, 4.167, 21.832], [7.228, 4.165, 21.841], [5.424, 9.683, 17.334], [1.985, 6.654, 23.606], [9.003, 0.657, 14.992], [0.226, 4.17, 21.845], [7.226, 2.692, 23.228], [7.086, 0.329, 17.832], [5.458, 0.318, 20.035], [8.976, 6.653, 23.613], [3.648, 6.748, 19.495], [0.142, 1.611, 19.43], [2.045, 9.536, 16.258], [5.082, 0.006, 15.522], [3.93, 8.302, 18.15], [1.98, 3.845, 23.653], [7.23, 1.44, 21.642], [7.211, 7.093, 16.351], [3.734, 6.695, 21.647], [0.218, 1.444, 21.647], [8.245, 3.203, 16.773], [5.479, 5.284, 22.129], [0.224, 9.415, 21.848], [7.229, 6.693, 21.651], [8.752, 8.243, 16.093], [3.725, 9.415, 21.841], [8.974, 3.844, 23.661], [9.672, 2.09, 16.06], [1.964, 4.211, 18.334], [3.728, 7.946, 23.234], [2.134, 9.421, 18.269], [0.226, 7.948, 23.241], [8.976, 5.285, 22.137], [1.796, 0.274, 19.795], [5.477, 1.401, 23.593], [7.226, 7.945, 23.237], [3.725, 1.44, 21.642], [8.854, 2.795, 19.49], [7.228, 9.412, 21.843], [5.478, 6.651, 23.607], [9.104, 4.348, 18.247], [0.225, 2.697, 23.231], [9.003, 0.292, 19.955], [5.477, 0.029, 22.124], [0.228, 6.696, 21.656], [8.974, 9.096, 23.665], [1.975, 0.032, 22.13], [5.474, 3.843, 23.654], [7.353, 6.816, 19.59], [5.51, 8.084, 15.908], [0.305, 3.124, 17.692], [6.985, 5.496, 15.323], [1.974, 1.405, 23.598], [8.974, 0.032, 22.131], [7.122, 1.451, 19.511], [1.979, 5.286, 22.131], [0.363, 8.452, 18.071], [8.972, 1.402, 23.604], [2.049, 7.992, 19.827], [3.794, 0.35, 17.946], [8.976, 5.492, 20.019], [7.707, 0.84, 12.946], [10.352, 9.22, 14.467], [5.445, 4.151, 16.91], [5.02, 9.023, 13.869], [7.07, 5.388, 13.069], [0.264, 5.595, 18.054], [3.817, 4.864, 14.961], [8.926, 9.455, 18.026], [2.653, 8.817, 13.513], [3.142, 7.159, 15.919], [3.061, 1.163, 15.708], [7.531, 5.681, 17.9], [10.46, 3.125, 14.421], [1.955, 2.783, 19.752], [3.407, 5.623, 17.832], [5.15, 0.31, 12.553]]}, "structure_after_r2SCAN": {"cell_angstrom": [10.5, 10.5, 29.0], "elements": "O Si O Si O O Si Si O Si O Si O O O O Si O O O O Si Si O O O Si O O O O O Si O O O O Si O O O O Si O O Si Si Si O O O Si O O Si O O O O O O Si Si O O O O O Si Si Si Si O O O O O Hf O Hf O Hf O O O O Hf O O O Hf O O O Hf Hf O O O O O Hf O O O Hf O O O O O Hf Hf Hf Hf Hf Hf O O Hf O O O O Hf Hf O Hf O O Hf O Hf O O O O Hf Hf Hf O O O O O Sr Sr Sr Lu Sr O O Lu O Sr Sr O O O O O", "tags": "11000111100000111010100001100110101010001001010000001100100111111111110012121112111122121221121111122122122212211212212221221212222211112212121111111111111111111", "positions_angstrom": [[3.102, 1.984, 11.997], [4.32, 1.185, 11.221], [5.775, 4.204, 5.596], [0.482, 7.724, 6.239], [7.397, 4.171, 7.606], [2.709, 3.761, 10.038], [7.243, 8.301, 11.611], [2.05, 7.873, 12.31], [4.779, 6.989, 13.362], [7.151, 4.893, 6.159], [1.87, 5.605, 8.474], [2.647, 4.184, 8.485], [4.549, 8.046, 6.497], [10.038, 4.964, 7.47], [7.275, 2.55, 9.67], [6.52, 4.931, 10.303], [6.513, 6.453, 9.739], [0.224, 9.252, 5.695], [7.798, 7.388, 9.294], [6.677, 8.81, 7.61], [3.83, 10.644, 10.054], [1.114, 0.074, 6.147], [10.056, 5.0, 5.839], [2.691, 8.866, 8.4], [0.391, 0.531, 7.515], [0.426, 7.612, 12.116], [2.988, 3.584, 11.623], [0.072, 7.45, 7.815], [1.223, 1.496, 5.366], [10.246, 6.024, 10.021], [0.044, 2.294, 11.833], [8.544, 4.627, 5.335], [2.594, 9.582, 9.893], [0.797, 4.043, 5.359], [1.732, 4.029, 12.521], [3.434, 2.932, 5.65], [7.247, 9.553, 10.481], [5.918, 7.465, 7.128], [4.088, 4.281, 7.749], [10.306, 6.548, 5.357], [2.692, 8.276, 10.87], [8.363, 1.619, 7.7], [0.286, 5.98, 8.495], [6.995, 3.192, 12.232], [2.669, 10.062, 6.201], [6.414, 3.337, 10.774], [9.507, 0.617, 8.323], [7.537, 9.067, 8.955], [5.611, 6.534, 8.42], [2.092, 7.518, 6.187], [8.942, 9.605, 8.428], [4.738, 3.371, 6.553], [5.006, 2.531, 10.56], [9.707, 1.173, 9.803], [7.131, 2.637, 8.09], [1.788, 3.089, 7.612], [8.481, 7.182, 11.81], [5.706, 2.26, 7.323], [6.842, 6.506, 6.191], [6.93, 8.915, 13.035], [1.672, 5.982, 19.7], [0.038, 0.771, 11.132], [3.784, 5.729, 13.382], [6.043, 7.308, 11.057], [4.162, 4.588, 12.201], [2.371, 6.413, 12.918], [9.801, 10.353, 12.193], [1.332, 10.475, 10.439], [0.206, 3.612, 12.776], [9.937, 6.446, 11.558], [1.808, 2.898, 5.975], [3.081, 8.616, 6.835], [9.834, 5.008, 12.378], [1.64, 9.601, 23.347], [10.059, 1.089, 17.4], [5.14, 9.599, 23.343], [5.15, 6.454, 19.639], [-0.063, 7.492, 19.199], [8.667, 8.487, 19.372], [3.391, 3.202, 22.909], [5.296, 3.206, 18.839], [3.505, 2.215, 19.1], [6.469, 8.673, 17.911], [3.015, 3.355, 17.347], [3.393, 4.671, 21.518], [6.892, 4.67, 21.528], [5.1, 10.136, 17.051], [1.649, 7.158, 23.292], [8.778, 0.936, 14.888], [-0.11, 4.674, 21.531], [6.889, 3.197, 22.914], [6.772, 0.792, 17.52], [5.127, 0.778, 19.715], [8.639, 7.157, 23.299], [3.311, 7.251, 19.197], [-0.167, 2.105, 19.186], [1.746, 10.07, 15.937], [4.798, 0.373, 15.217], [3.581, 8.784, 17.84], [1.644, 4.35, 23.339], [6.894, 1.945, 21.328], [6.912, 7.514, 16.082], [3.398, 7.199, 21.333], [-0.118, 1.948, 21.333], [7.982, 3.608, 16.472], [5.143, 5.788, 21.816], [-0.112, 9.92, 21.534], [6.893, 7.198, 21.337], [8.465, 8.627, 15.875], [3.388, 9.919, 21.527], [8.638, 4.348, 23.347], [9.424, 2.414, 15.9], [1.643, 4.669, 18.073], [3.391, 8.45, 22.92], [1.79, 9.929, 17.956], [-0.11, 8.453, 22.927], [8.64, 5.789, 21.823], [1.513, 0.776, 19.504], [5.141, 1.905, 23.279], [6.89, 8.45, 22.923], [3.389, 1.944, 21.328], [8.516, 3.267, 19.194], [6.892, 9.917, 21.529], [5.141, 7.155, 23.293], [8.784, 4.802, 17.939], [-0.112, 3.201, 22.917], [8.667, 0.771, 19.658], [5.141, 0.533, 21.81], [-0.108, 7.2, 21.342], [8.638, 9.6, 23.351], [1.638, 0.536, 21.816], [5.137, 4.347, 23.34], [7.032, 7.288, 19.294], [5.166, 8.44, 15.682], [-0.005, 3.546, 17.477], [6.775, 5.875, 15.127], [1.638, 1.909, 23.284], [8.638, 0.537, 21.817], [6.803, 1.913, 19.211], [1.643, 5.79, 21.817], [0.067, 8.876, 17.692], [8.636, 1.906, 23.29], [1.705, 8.501, 19.509], [3.491, 0.828, 17.628], [8.664, 5.969, 19.703], [7.628, 0.904, 12.822], [10.267, 9.538, 14.508], [5.182, 4.596, 16.74], [4.814, 9.26, 13.674], [6.891, 5.475, 12.962], [-0.056, 6.038, 17.716], [3.655, 5.051, 14.818], [8.602, 9.902, 17.747], [2.518, 8.948, 13.413], [2.842, 7.538, 15.67], [2.837, 1.725, 15.389], [7.193, 6.118, 17.634], [10.464, 3.259, 14.334], [1.639, 3.291, 19.517], [3.083, 6.087, 17.562], [5.196, 0.4, 12.277]]}, "run_times": ["melt and quench of 2 cells with the learned potential PET-MAD, 64 runs (161 atoms): 2,335 to 5,266 s each on 4 vCPUs (AMD EPYC, Intel Xeon).", "r²SCAN relaxation, 128 runs (161 atoms): 110 to 1,275 s each on 16 vCPUs (AMD EPYC, Intel Xeon).", "HSE06 single point, 4 runs (161 atoms): 382 to 676 s each on 16 vCPUs (AMD EPYC)."]}